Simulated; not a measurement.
{"formula": "BaCa2As2", "space_group": "P-3m1", "property": "Seebeck coefficient against doping and temperature", "of": {"carriers": "holes"}, "method": {"name": "Boltzmann equation at a constant relaxation time, on r²SCAN's bands with spin–orbit coupling and without rVV10", "program": "The DFT code and BoltzTraP2 26.3.1", "known_error": "In our only tests with gaps over 1 eV in r²SCAN, on three oxides and TiCoSb, whose gaps reach 2.2 eV, it fell short of all 14 measured coefficients, typically by a third."}, "notes": ["BoltzTraP2 interpolated the bands from 150 k-points that symmetry leaves distinct, and misses further points near the edges by about 5 meV.", "Each mass is that of one parabolic band with as many holes and the same conductivity or Seebeck coefficient.", "The values without an axis are for grains of all orientations side by side.", "While one sign of carrier conducts, the coefficient depends on how the relaxation time changes with energy, and not on its length. The second set of values has scattering in proportion to the density of states, which in doped crystals missed measurements by more, nearly always falling short, and sometimes had the wrong sign.", "Doping only moves the Fermi level in the static crystal's bands, which is crude at 10²¹ per cm³. Phonon drag and polarons are left out, and whether the crystal can be so doped or so heated isn't calculated.", "The remaining notes are on the crystal's structure and ground state.", "The gap in r²SCAN+rVV10 is typically 20 to 30% too narrow, by our tests."], "caution": "Some of these results are doubtful; see the notes after them.", "values": {"net_doping_per_cm3": [1e+18, 1e+19, 1e+20, 1e+21], "seebeck_coefficient_microvolt_per_K": {"300 K": [669, 473, 291, 155], "600 K": [796, 598, 401, 212], "900 K": [837, 640, 442, 246]}, "seebeck_coefficient_with_scattering_by_density_of_states_microvolt_per_K": {"300 K": [528, 331, 146, 23], "600 K": [682, 484, 288, 116], "900 K": [747, 558, 361, 174]}, "seebeck_coefficient_by_axis_microvolt_per_K": {"a": {"300 K": [750, 552, 361, 187], "600 K": [822, 624, 425, 227], "900 K": [846, 649, 451, 251]}, "c": {"300 K": [592, 395, 208, 64], "600 K": [726, 528, 331, 151], "900 K": [803, 606, 409, 222]}}, "conductivity_over_relaxation_time_1e18_per_ohm_m_s": {"300 K": [0.013, 0.13, 1.2, 8.5], "600 K": [0.0069, 0.069, 0.68, 6.1], "900 K": [0.005, 0.05, 0.5, 4.6]}, "conductivity_over_relaxation_time_by_axis_1e18_per_ohm_m_s": {"a": {"300 K": [0.0095, 0.095, 0.96, 9.4], "600 K": [0.0076, 0.076, 0.76, 7.2], "900 K": [0.006, 0.059, 0.59, 5.7]}, "c": {"300 K": [0.02, 0.19, 1.6, 6.7], "600 K": [0.0055, 0.055, 0.52, 3.7], "900 K": [0.0031, 0.031, 0.3, 2.6]}}, "undoped_seebeck_coefficient_microvolt_per_K": {"900 K": -819}, "undoped_seebeck_coefficient_with_scattering_by_density_of_states_microvolt_per_K": {"900 K": -973}, "undoped_seebeck_coefficient_by_axis_microvolt_per_K": {"a": {"900 K": -804}, "c": {"900 K": -865}}, "undoped_conductivity_over_relaxation_time_1e18_per_ohm_m_s": {"900 K": 0.00045}, "undoped_conductivity_over_relaxation_time_by_axis_1e18_per_ohm_m_s": {"a": {"900 K": 0.00052}, "c": {"900 K": 0.00033}}, "undoped_carriers_of_each_sign_per_cm3": {"900 K": 1e+16}, "fermi_level_below_the_valence_band_top_eV": {"300 K": [-0.12, -0.06, 0.0, 0.07], "600 K": [-0.35, -0.23, -0.11, 0.02], "900 K": [-0.59, -0.41, -0.23, -0.04]}, "conductivity_mass_in_electron_masses": {"300 K": [2.2, 2.2, 2.4, 3.3], "600 K": [4.1, 4.1, 4.2, 4.6], "900 K": [5.6, 5.6, 5.7, 6.1]}, "seebeck_mass_in_electron_masses": {"300 K": [3.9, 4.0, 4.4, 6.4], "600 K": [5.2, 5.2, 5.3, 5.3], "900 K": [4.8, 4.8, 4.8, 4.7]}, "highest_power_factor_over_relaxation_time_1e10_W_per_m_K2_s": {"300 K": 20, "600 K": 27, "900 K": 28}, "doping_at_that_power_factor_per_cm3": {"300 K": 1e+21, "600 K": 1e+21, "900 K": 1e+21}, "seebeck_coefficient_at_that_power_factor_microvolt_per_K": {"300 K": 155, "600 K": 212, "900 K": 246}, "gap_of_these_bands_eV": 1.72}, "structure": {"cell": {"a": 4.859, "c": 7.948}, "sites": [["Ba", "1a", 0, 0, 0], ["Ca", "2d", "1/3", "2/3", 0.3622], ["As", "2d", "1/3", "2/3", 0.7442]], "relaxed_in": "r²SCAN+rVV10", "starting_structure": "a calculated one, made by putting other elements into a structure from the Materials Project or the Crystallography Open Database and relaxing it with the learned potential PET-OMat"}, "ground_state": {"method": "r²SCAN+rVV10", "program": "dft", "energy_above_hull_meV_per_atom": 0, "magnetic_order": "none"}, "notes_on_the_results": {"notes": ["The bands have a gap of 1.72 eV, against a gap of 1.75 eV without spin–orbit coupling.", "Within 0.3 eV of their top, the valence bands have maxima at Γ (one valley), at A (one valley, 0.05 eV lower), at L (3 valleys, 0.07 eV lower), at Γ (one valley, 0.19 eV lower) and further off at other points. Valleys with a barrier of under 15 meV between them count as one.", "The undoped values hang on the gap, and the coefficient above all on the assumption that electrons and holes have the same relaxation time. At 900 K they hold only for a perfect crystal, since a real one's defects can outnumber so few carriers. At 900 K the coefficient can be tens of μV/K off, since the sums count no state over 18 kT from the Fermi level. At 300 and 600 K the gap is too wide for the sums to give them.", "The highest power factor is sought among the dopings of 10¹⁷ to 10²¹ per cm³ that give the coefficient the carriers' own sign, and leave the Fermi level within 0.5 eV of the gap. At 300, 600 and 900 K it is still rising at one of those limits."]}, "run_times": {"this_property": ["r²SCAN single point, 2 runs (5 atoms): 4 s (75 k-points) and 12 s (288 k-points) on 4 vCPUs.", "r²SCAN single point with band energies, 2 runs (5 atoms, 75 k-points): 7 s (bands at 40 k-points) and 9 s (bands at 68 k-points) on 4 vCPUs (AMD EPYC).", "r²SCAN+SOC single point with band energies, 3 runs (5 atoms, 75 k-points): from 6 s (bands at 39 k-points) to 12 s (bands at 113 k-points) on 16 vCPUs (AMD EPYC), summing to 27 s.", "BoltzTraP2, band interpolation and Boltzmann transport (5 atoms, 8 bands, 150 irreducible k-points): 5 s on 4 vCPUs (AMD EPYC).", "BoltzTraP2, band interpolation and search for valleys (5 atoms, 8 bands, 150 irreducible k-points): 3 s on 4 vCPUs (AMD EPYC).", "Together these used 9.9 vCPU-minutes."]}}